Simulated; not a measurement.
{"formula": "Ag7PS6", "space_group": "P2_13", "property": "Bader charges", "method": {"name": "r²SCAN, with Bader's analysis of the density", "program": "our DFT code", "known_error": "In our tests on over 100 crystals, our DFT code's and VASP's mean charges of an element differed by 0.01 e in the median, and by about 0.3 e at most, in perchlorates, where our DFT code's match a calculation with all the electrons."}, "notes": ["Sites are numbered by element in the order of the structure's list, and are given only where an element's atoms differ by 0.05 e or more.", "A Bader charge is not an oxidation state: in a salt it's usually smaller, and in an alloy it also counts how the atoms share the space.", "Our own script averages the atoms' charges, and gives any maximum of the density on a bond between two like atoms of a non-metal or metalloid to those atoms.", "The remaining notes are on the crystal's structure and ground state.", "r²SCAN puts Cu's and Ag's filled d levels too high, so such a compound's gap is typically 0.6 to 1.1 eV too narrow, and can close."], "values": {"mean_charges_e": {"Ag": 0.4, "P": 1.43, "S": -0.71}, "charges_of_unlike_sites_e": {"Ag1": 0.36, "Ag2": 0.4, "Ag3": 0.42, "S1": -0.75, "S2": -0.69, "S3": -0.71, "S4": -0.7}, "mean_basin_volumes_Å3": {"Ag": 19.6, "P": 10.5, "S": 22.7}}, "structure": {"cell": {"a": 10.433}, "sites": [["Ag", "4a", 0.0983, 0.0983, 0.0983], ["Ag", "12b", 0.016, 0.3499, 0.3226], ["Ag", "12b", 0.0265, 0.762, 0.7608], ["P", "4a", 0.4982, 0.4982, 0.4982], ["S", "4a", 0.2317, 0.2317, 0.2317], ["S", "4a", 0.6132, 0.6132, 0.6132], ["S", "4a", 0.9655, 0.9655, 0.9655], ["S", "12b", 0.1065, 0.6219, 0.1153]], "relaxed_in": "r²SCAN", "starting_structure": "a calculated one from the Materials Project"}, "ground_state": {"method": "r²SCAN", "program": "our DFT code", "energy_above_hull_meV_per_atom": 0, "magnetic_order": "none"}, "run_times": {"this_property": ["Our DFT code, r²SCAN single point with Bader charges (56 atoms, 32 k-points): 47 s on 16 vCPUs (AMD EPYC)."]}}